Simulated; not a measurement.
{"formula": "Rb2IF", "space_group": "P4/nmm", "property": "relaxed structure and formation energy", "method": {"name": "r²SCAN+rVV10", "program": "dft"}, "notes": ["A learned potential took the relaxation's first steps, and DFT finished it. No distortion of lower symmetry was looked for, except any that an order of spins or orbitals brings, so the crystal may be unstable against one.", "The values with spin–orbit coupling rest on a further run, with no atom moved. All the others leave it out.", "The hull is built from a list of measured and predicted phases of these elements, in the same method. Most of those were relaxed by a learned potential and then loosely by DFT, which in a few left the potential's cell as it was.", "A label such as Rb1 counts that element's sites, in the structure's order.", "The formation energy is relative to bcc Rb, solid I₂ and F₂ molecules.", "Our list of phases has no other structure of this formula, so none was compared.", "The gap of a halide in r²SCAN+rVV10 is typically 25 to 35% too narrow, by our tests.", "With spin–orbit coupling a gap in r²SCAN+rVV10 is usually too narrow, so it needn't be nearer the real one than the gap without."], "structure": {"origin_choice": 2, "cell": {"a": 5.195, "c": 10.253}, "sites": [["Rb", "2a", 0.75, 0.25, 0], ["Rb", "2c", 0.25, 0.25, 0.3387], ["I", "2c", 0.25, 0.25, 0.7], ["F", "2c", 0.25, 0.25, 0.085]], "relaxed_in": "r²SCAN+rVV10", "before_relaxation": {"source": "a calculated one from the Alexandria database", "space_group": "P4/nmm", "origin_choice": 2, "cell": {"a": 5.329, "c": 10.627}, "sites": [["Rb", "2a", 0.75, 0.25, 0], ["Rb", "2c", 0.25, 0.25, 0.3342], ["I", "2c", 0.25, 0.25, 0.6902], ["F", "2c", 0.25, 0.25, 0.0824]]}}, "values": {"formation_energy_eV_per_atom": -2.315, "energy_above_hull_meV_per_atom": 0, "cohesive_energy_eV_per_atom": 3.32, "band_gap_eV": 4.69, "gap_is_direct": true, "least_direct_gap_eV": 4.69, "density_g_per_cm3": 3.8, "volume_Å3_per_atom": 34.59, "magnetic_order": "none", "formation_energy_with_spin_orbit_eV_per_atom": -2.308, "band_gap_with_spin_orbit_eV": 4.39, "least_direct_gap_with_spin_orbit_eV": 4.39, "dimensions_of_bonding": 3, "is_polar": false, "nearest_neighbours_Å": {"Rb–F": 2.6, "Rb–I": 3.69}, "neighbours": {"Rb1": "4 F at 2.74 Å, 4 Rb at 3.67 Å and 4 I at 4.03 Å [RbF₄I₄ triangular dodecahedron]", "Rb2": "1 F at 2.60 Å and 5 I (4 at 3.69 and 1 at 3.70 Å) [RbFI₅ octahedron, angles 84 to 96°]", "I": "9 Rb (4 at 3.69, 1 at 3.70 and 4 at 4.03 Å)", "F": "5 Rb (1 at 2.60 and 4 at 2.74 Å)"}, "lowest_mixture_of_other_formulas": [{"formula": "RbF", "space_group": "Fm-3m", "share_of_atoms": 0.5, "formation_energy_eV_per_atom": -2.916, "structure_is_from": "the Materials Project"}, {"formula": "RbI", "space_group": "Fm-3m", "share_of_atoms": 0.5, "formation_energy_eV_per_atom": -1.71, "structure_is_from": "the Materials Project"}], "energy_above_that_mixture_meV_per_atom": -2}, "notes_on_the_results": {"notes": ["The relaxed crystal is itself among the listed phases, one from Alexandria.", "No moments survive from a start with parallel spins.", "The band gap is direct, at Γ. The valence bands are as high at Z, to within 0.01 eV."], "on_the_method": {"known_error": "On compounds with a large volume per atom in our tests, it missed measured formation enthalpies by 0.06 eV per atom and volumes by 1.7% on average. Its competing phases and elements may have used any of our builds. Put on one zero, their energies agreed within 0.13 meV per atom in nine of ten, but about one magnetic run in fifty ended in another state."}}, "run_times": {"relaxation_and_ground_state": ["The learned potential PET-MAD, first guess at the structure, which DFT may not use (8 atoms): 8 s on 4 vCPUs (AMD EPYC).", "r²SCAN+rVV10 single point, 3 runs (8 atoms): from 10 s (36 k-points, spin-polarised) to 12 s (150 k-points) on 4 vCPUs (Intel Xeon), summing to 33 s.", "r²SCAN+rVV10 relaxation (8 atoms, 36 k-points, 7 steps): 16 s on 4 vCPUs (Intel Xeon).", "r²SCAN+rVV10 single point with band energies, 2 runs (8 atoms, 36 k-points): 9 s (bands at 12 k-points) and 20 s (bands at 44 k-points) on 4 vCPUs (Intel Xeon).", "r²SCAN+rVV10+SOC single point with band energies, 2 runs (8 atoms, 32 k-points): 8 s (bands at 10 k-points) and 10 s (with a search for the band edges over many further k-points) on 16 vCPUs (Intel Xeon).", "Together these used 11 vCPU-minutes."]}}